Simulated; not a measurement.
{"formula": "ScIn2AlO6", "space_group": "R3", "property": "phonon spectrum", "method": {"name": "harmonic phonons by finite displacements in r²SCAN", "program": "The DFT code for the forces and phonopy 4.13 for the interpolation, with our own scripts for the force constants and sums", "known_error": "In our tests of r²SCAN on insulators without moments, the highest optical frequency at Γ, without any longitudinal shift, was typically 1.3% from the measured one (91 crystals) and the entropy at 298 K 1.2% (62), with nine in ten within about 6 and 4%, but one soft polar mode was 30% too low."}, "notes": ["The force constants are from frozen waves at 4 distinct wavevectors, on a superlattice that is at least 10 Å across.", "The LO–TO splitting is from Born charges and ε∞ found by perturbation theory with r²SCAN.", "The optical frequencies at Γ are without the shift of the longitudinal modes.", "The sums over the modes are given whether or not the crystal survives to each temperature, and leave out anharmonicity and thermal expansion.", "An instability between the calculated wavevectors could be missed, as could a weak one to a uniform strain.", "The Debye temperature is that of a Debye spectrum with the same mean frequency, and can lie far from the usual one, which rests on the sound waves.", "The dispersion's lines are in the reciprocal axes of the conventional cell, and run from Γ up to the wave that doubles the primitive cell. A point with * is interpolated, which is least sure for the lowest branches, and can make a real mode imaginary. At ζ = 0 the longitudinal modes have their shift for that direction.", "Wavevectors q are in the reciprocal axes of the conventional cell.", "The remaining notes are on the crystal's structure and ground state.", "The gap in r²SCAN is typically 20 to 30% too narrow, by our tests."], "structure": {"cell": {"a": 5.272, "c": 13.995}, "sites": [["Sc", "3a", 0, 0, 0], ["In", "3a", 0, 0, 0.2148], ["In", "3a", 0, 0, 0.7201], ["Al", "3a", 0, 0, 0.5057], ["O", "9b", 0.0264, 0.7275, 0.5977], ["O", "9b", 0.0462, 0.3337, 0.1044]], "relaxed_in": "r²SCAN", "starting_structure": "a calculated one from the Alexandria database"}, "values": {"has_imaginary_modes": false, "highest_frequency_cm-1": 706, "optical_frequencies_at_gamma_cm-1": [148, 183, 183, 209, 249, 249, 280, 280, 304, 313, 313, 372, 372, 412, 417, 417, 421, 476, 476, 485, 520, 520, 524, 588, 614, 614, 671], "highest_longitudinal_frequency_at_gamma_cm-1": 706, "frequencies_at_zone_boundary_cm-1": {"q = (0, 1/2, 1)": [106, 122, 128, 130, 139, 182, 233, 236, 250, 288, 294, 298, 332, 347, 358, 382, 409, 413, 424, 460, 467, 493, 512, 523, 536, 564, 602, 628, 659, 674], "q = (1/2, 0, 1/2)": [108, 113, 119, 126, 146, 155, 245, 254, 274, 283, 299, 310, 321, 337, 370, 389, 404, 407, 422, 438, 454, 483, 504, 505, 527, 560, 625, 638, 674, 679], "q = (0, 0, 3/2)": [122, 122, 125, 125, 131, 144, 279, 279, 279, 289, 291, 291, 322, 322, 373, 373, 402, 421, 421, 449, 463, 463, 544, 547, 547, 581, 594, 594, 675, 685]}, "dispersion_cm-1": {"(ζ, 0, 0)": {"ζ = 0": [0, 0, 0, 148, 183, 184, 209, 249, 253, 280, 284, 304, 313, 335, 372, 373, 412, 417, 421, 448, 476, 485, 517, 520, 524, 588, 611, 614, 671, 706], "ζ = 3/4*": [97, 105, 125, 141, 155, 159, 233, 263, 274, 282, 292, 309, 319, 346, 369, 375, 397, 409, 422, 458, 471, 486, 509, 526, 536, 568, 606, 620, 670, 682], "ζ = 3/2": [106, 122, 128, 130, 139, 182, 233, 236, 250, 288, 294, 298, 332, 347, 358, 382, 409, 413, 424, 460, 467, 493, 512, 523, 536, 564, 602, 628, 659, 674]}, "(ζ, ζ, 0)": {"ζ = 0": [0, 0, 0, 148, 183, 184, 209, 249, 253, 280, 284, 304, 313, 335, 372, 373, 412, 417, 421, 448, 476, 485, 517, 520, 524, 588, 611, 614, 671, 706], "ζ = 1/3*": [108, 115, 122, 131, 143, 155, 237, 251, 273, 281, 297, 304, 329, 338, 369, 392, 408, 411, 431, 443, 455, 480, 503, 514, 527, 562, 618, 640, 667, 671], "ζ = 1/2": [106, 122, 128, 130, 139, 182, 233, 236, 250, 288, 294, 298, 332, 347, 358, 382, 409, 413, 424, 460, 467, 493, 512, 523, 536, 564, 602, 628, 659, 674]}, "(0, 0, ζ)": {"ζ = 0": [0, 0, 0, 148, 183, 183, 230, 249, 249, 280, 280, 313, 313, 372, 372, 377, 413, 417, 417, 448, 476, 476, 515, 520, 520, 588, 614, 614, 670, 690], "ζ = 3/4*": [70, 72, 111, 142, 161, 164, 234, 261, 264, 284, 287, 313, 324, 342, 371, 375, 410, 419, 420, 449, 467, 474, 523, 530, 536, 584, 605, 607, 673, 687], "ζ = 3/2": [122, 122, 125, 125, 131, 144, 279, 279, 279, 289, 291, 291, 322, 322, 373, 373, 402, 421, 421, 449, 463, 463, 544, 547, 547, 581, 594, 594, 675, 685]}}, "density_of_states": {"bin_width_cm-1": 40, "percent_of_modes": [0, 1, 6, 10, 3, 3, 8, 9, 7, 8, 9, 7, 8, 5, 4, 6, 5, 2]}, "mean_frequency_cm-1": 372, "mean_frequency_by_element_cm-1": {"Sc": 293, "In": 172, "Al": 387, "O": 450}, "debye_temperature_of_the_mean_frequency_K": 714, "widest_gap_cm-1": 25, "branch_groups": [{"branches": 6, "range_cm-1": [0, 184], "kinetic_energy_percent": {"In": 80, "O": 10}}, {"branches": 19, "range_cm-1": [209, 550], "kinetic_energy_percent": {"O": 67, "Al": 14, "Sc": 13}}, {"branches": 3, "range_cm-1": [558, 641], "kinetic_energy_percent": {"O": 94}}, {"branches": 2, "range_cm-1": [659, 706], "kinetic_energy_percent": {"O": 87}}], "zero_point_energy_meV_per_atom": 69.3, "vibrational_free_energy_meV_per_atom": {"50 K": 69, "100 K": 68, "200 K": 61, "298 K": 47, "600 K": -32, "1000 K": -193}, "vibrational_entropy_J_per_K_mol_atoms": {"50 K": 0.8, "100 K": 3.5, "200 K": 10.6, "298 K": 17.2, "600 K": 32.1, "1000 K": 44.2}, "isochoric_heat_capacity_J_per_K_mol_atoms": {"50 K": 2.0, "100 K": 6.4, "200 K": 14.4, "298 K": 18.8, "600 K": 23.1, "1000 K": 24.2}, "isochoric_specific_heat_at_298_K_J_per_g_K": 0.473, "mean_on_site_force_constant_N_per_m": {"Sc": 265, "In": 269, "Al": 262, "O": 209}, "rms_displacement_along_one_axis_at_298_K_Å": {"Sc": 0.063, "In": 0.062, "Al": 0.062, "O": 0.07}, "rms_displacement_along_one_axis_at_0_K_Å": {"Sc": 0.039, "In": 0.032, "Al": 0.043, "O": 0.052}, "rms_displacement_by_axis_at_298_K_Å": {"Sc": {"c": 0.064, "perpendicular to c": 0.062}, "In": {"c": 0.067, "perpendicular to c": 0.06}, "Al": {"c": 0.065, "perpendicular to c": 0.061}, "O": {"c": 0.074, "perpendicular to c": 0.068}}}, "ground_state": {"method": "r²SCAN", "program": "dft", "energy_above_hull_meV_per_atom": 64, "magnetic_order": "none"}, "notes_on_the_results": {"notes": ["The zone's boundary is listed only where a wave doubles the cell. The softest mode there has 78% of its kinetic energy on In and 12% on O. In moves furthest."]}, "run_times": {"this_property": ["r²SCAN single point, 93 runs: from 19 s (10 atoms, 128 k-points) to 81 s (20 atoms, 64 k-points) on 4 vCPUs (Intel Xeon), summing to 72 min.", "r²SCAN DFPT permittivity and Born charges with their ground state (10 atoms, 98 k-points, further k-points of its own for the field's response): 14 s on 16 vCPUs (Intel Xeon).", "phonopy, phonon spectrum and thermal properties from given force constants (10 atoms): 5 s on 4 vCPUs (AMD EPYC).", "phonopy, phonon density of states from given force constants (10 atoms): 3 s on 4 vCPUs (AMD EPYC).", "phonopy, phonon dispersion from given force constants (10 atoms): 2 s on 4 vCPUs (AMD EPYC).", "Together these used 4.8 vCPU-hours."]}}